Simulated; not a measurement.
{"material": "amorphous Sc₀.₇La₀.₃O₁.₅ on 4H-SiC", "family": "amorphous insulators on GaN and silicon carbide", "design": {"channel": "4H-SiC", "host": "Sc", "guest": "La", "share": 0.3, "nitrogen": 0}, "what": "one periodic stack of amorphous Sc₀.₇La₀.₃O₁.₅ and 4H-SiC(0001), with two interfaces", "formula": "La12Sc28C120H24O72Si120", "method": "Quenched from the melt with the learned potential PET-MAD, and partly relaxed in r²SCAN with the channel's inner planes held. The barriers use this stack's line-up, HSE06 edges for the channel, and dielectric-dependent PBE0 edges for the vibrating glass. The channel is two mirrored halves, whose backs are capped with hydrogen and face each other across a gap.", "check_against_measurements": {"summary": "Barriers for holes were compared with 18 photoemission values from three groups, mostly of simple oxides on GaN. A change of insulator within one group's values was 0.63 eV off, against 1.03 eV for predicting no change, but among the metal oxides alone it was hardly better than predicting no change. Barriers for electrons failed the same check (1.6 eV off, no better than no change), and oxynitrides, the interface's own dipole and the other properties are unchecked.", "properties": {"barrier for holes": {"bar": "missed, with an error in a change of 0.63 eV, where 0.5 was allowed and predicting no change gives 1.03", "least_change_taken_as_resolved": "0.65 eV"}}, "failed": {"barrier for electrons": "an error in a change of 1.63 eV, against a bar of 0.50 and 1.60 for predicting no change"}}, "known_limit": "Against 12 measured cases on GaN and SiC, ten of this method's conduction edges were within about 0.8 eV, as often high as low. MgO's was about 3 eV too low, and that of an oxide of Al and Ti 1.5 eV too high. So a change in the barrier for electrons between insulators was no better than predicting none.", "caveats": ["By our own rule, a cell is partly crystallised if its cations' strongest Bragg peak is over half a perfect crystal's. Glassy ones have 0.15 to 0.4 of it, and some lie between.", "The hybrid's gaps of these glasses can miss those of real films by about 2 eV either way. Silica's is 9.9 eV against a measured 8.9 (Afanas'ev and Stesmans, 2000), and MgO's barriers on GaN are 2.3 eV for holes and 0.1 for electrons, against a measured 1.2 and 2.8 (Supardan and colleagues, 2019)."], "quench_ps": 13.8, "partly_crystallised": false, "strongest_bragg_peak_of_the_cations": 0.269, "barriers_ev": {"electrons": 0.213, "holes": 2.389}, "r2scan_gap_at_one_k_point_ev": 2.355, "largest_force_left_ev_angstrom": 0.038, "structure_from_learned_potential": {"lattice_angstrom": [[9.228, 5.328, 0.0], [-9.228, 5.328, 0.0], [0.0, 0.0, 47.574]], "sites_fractional": [["Si", 0.0008, 0.5051, 0.5754], ["Si", 0.1638, 0.8348, 0.5772], ["Si", 0.9976, 0.9999, 0.5761], ["Si", 0.1634, 0.334, 0.5757], ["Si", 0.3315, 0.6697, 0.5756], ["Si", 0.3317, 0.1684, 0.5766], ["Si", 0.4943, 0.5015, 0.5762], ["Si", 0.6625, 0.8352, 0.5763], ["Si", 0.4981, 0.0019, 0.5755], ["Si", 0.6655, 0.3371, 0.5783], ["Si", 0.8334, 0.671, 0.5756], ["Si", 0.8329, 0.1702, 0.5769], ["C", 0.1671, 0.6713, 0.5626], ["C", 0.3313, 0.0019, 0.5633], ["C", 0.1647, 0.167, 0.5632], ["C", 0.3295, 0.5014, 0.5626], ["C", 0.4984, 0.8355, 0.5624], ["C", 0.4988, 0.3355, 0.5639], ["C", 0.6637, 0.6682, 0.5634], ["C", 0.8314, 0.0014, 0.5634], ["C", 0.6658, 0.1705, 0.5639], ["C", 0.8305, 0.5017, 0.5633], ["C", 0.9992, 0.8358, 0.5626], ["C", 0.9983, 0.335, 0.5628], ["Si", 0.1669, 0.6677, 0.5231], ["Si", 0.3327, 0.0001, 0.5234], ["Si", 0.1663, 0.1665, 0.5233], ["Si", 0.3325, 0.5001, 0.5231], ["Si", 0.4998, 0.8337, 0.523], ["Si", 0.5001, 0.3336, 0.5237], ["Si", 0.6661, 0.667, 0.5234], ["Si", 0.833, 0.0002, 0.5234], ["Si", 0.6668, 0.1679, 0.5236], ["Si", 0.8323, 0.4998, 0.5234], ["Si", 0.0001, 0.8338, 0.5231], ["Si", 0.9996, 0.3334, 0.5232], ["C", 0.1667, 0.5, 0.51], ["C", 0.3333, 0.8333, 0.51], ["C", 0.1667, 1.0, 0.51], ["C", 0.3333, 0.3333, 0.51], ["C", 0.5, 0.6667, 0.51], ["C", 0.5, 0.1667, 0.51], ["C", 0.6667, 0.5, 0.51], ["C", 0.8333, 0.8333, 0.51], ["C", 0.6667, 1.0, 0.51], ["C", 0.8333, 0.3333, 0.51], ["C", 0.0, 0.6667, 0.51], ["C", 0.0, 0.1667, 0.51], ["Si", 0.1667, 0.5, 0.4702], ["Si", 0.3333, 0.8333, 0.4702], ["Si", 0.1667, 1.0, 0.4702], ["Si", 0.3333, 0.3333, 0.4702], ["Si", 0.5, 0.6667, 0.4702], ["Si", 0.5, 0.1667, 0.4702], ["Si", 0.6667, 0.5, 0.4702], ["Si", 0.8333, 0.8333, 0.4702], ["Si", 0.6667, 1.0, 0.4702], ["Si", 0.8333, 0.3333, 0.4702], ["Si", 0.0, 0.6667, 0.4702], ["Si", 0.0, 0.1667, 0.4702], ["C", 0.1667, 0.6667, 0.4569], ["C", 0.3333, 0.0, 0.4569], ["C", 0.1667, 0.1667, 0.4569], ["C", 0.3333, 0.5, 0.4569], ["C", 0.5, 0.8333, 0.4569], ["C", 0.5, 0.3333, 0.4569], ["C", 0.6667, 0.6667, 0.4569], ["C", 0.8333, 0.0, 0.4569], ["C", 0.6667, 0.1667, 0.4569], ["C", 0.8333, 0.5, 0.4569], ["C", 0.0, 0.8333, 0.4569], ["C", 0.0, 0.3333, 0.4569], ["Si", 0.1667, 0.6667, 0.4172], ["Si", 0.3333, 0.0, 0.4172], ["Si", 0.1667, 0.1667, 0.4172], ["Si", 0.3333, 0.5, 0.4172], ["Si", 0.5, 0.8333, 0.4172], ["Si", 0.5, 0.3333, 0.4172], ["Si", 0.6667, 0.6667, 0.4172], ["Si", 0.8333, 0.0, 0.4172], ["Si", 0.6667, 0.1667, 0.4172], ["Si", 0.8333, 0.5, 0.4172], ["Si", 0.0, 0.8333, 0.4172], ["Si", 0.0, 0.3333, 0.4172], ["C", 1.0, 0.5, 0.4041], ["C", 0.1667, 0.8333, 0.4041], ["C", 0.0, 0.0, 0.4041], ["C", 0.1667, 0.3333, 0.4041], ["C", 0.3333, 0.6667, 0.4041], ["C", 0.3333, 0.1667, 0.4041], ["C", 0.5, 0.5, 0.4041], ["C", 0.6667, 0.8333, 0.4041], ["C", 0.5, 1.0, 0.4041], ["C", 0.6667, 0.3333, 0.4041], ["C", 0.8333, 0.6667, 0.4041], ["C", 0.8333, 0.1667, 0.4041], ["Si", 1.0, 0.5, 0.3643], ["Si", 0.1667, 0.8333, 0.3643], ["Si", 0.0, 0.0, 0.3643], ["Si", 0.1667, 0.3333, 0.3643], ["Si", 0.3333, 0.6667, 0.3643], ["Si", 0.3333, 0.1667, 0.3643], ["Si", 0.5, 0.5, 0.3643], ["Si", 0.6667, 0.8333, 0.3643], ["Si", 0.5, 1.0, 0.3643], ["Si", 0.6667, 0.3333, 0.3643], ["Si", 0.8333, 0.6667, 0.3643], ["Si", 0.8333, 0.1667, 0.3643], ["C", 0.1667, 0.6667, 0.3511], ["C", 0.3333, 0.0, 0.3511], ["C", 0.1667, 0.1667, 0.3511], ["C", 0.3333, 0.5, 0.3511], ["C", 0.5, 0.8333, 0.3511], ["C", 0.5, 0.3333, 0.3511], ["C", 0.6667, 0.6667, 0.3511], ["C", 0.8333, 0.0, 0.3511], ["C", 0.6667, 0.1667, 0.3511], ["C", 0.8333, 0.5, 0.3511], ["C", 0.0, 0.8333, 0.3511], ["C", 0.0, 0.3333, 0.3511], ["H", 0.1667, 0.6667, 0.3286], ["H", 0.3333, 0.0, 0.3286], ["H", 0.1667, 0.1667, 0.3286], ["H", 0.3333, 0.5, 0.3286], ["H", 0.5, 0.8333, 0.3286], ["H", 0.5, 0.3333, 0.3286], ["H", 0.6667, 0.6667, 0.3286], ["H", 0.8333, 0.0, 0.3286], ["H", 0.6667, 0.1667, 0.3286], ["H", 0.8333, 0.5, 0.3286], ["H", 0.0, 0.8333, 0.3286], ["H", 0.0, 0.3333, 0.3286], ["Si", 0.0048, 0.5006, 0.9992], ["Si", 0.1712, 0.8379, 0.9981], ["Si", 0.0037, 0.0064, 0.0001], ["Si", 0.1719, 0.3376, 0.9989], ["Si", 0.3356, 0.6693, 0.9993], ["Si", 0.3381, 0.1671, 0.9983], ["Si", 0.5024, 0.5009, 0.9999], ["Si", 0.6681, 0.8357, 0.0008], ["Si", 0.5046, 0.0017, 0.0005], ["Si", 0.6652, 0.3322, 0.001], ["Si", 0.8359, 0.667, 0.9995], ["Si", 0.8378, 0.1695, 0.0011], ["C", 0.1685, 0.6697, 0.0121], ["C", 0.3365, 0.0018, 0.0127], ["C", 0.1722, 0.1701, 0.0123], ["C", 0.3365, 0.5026, 0.0127], ["C", 0.5015, 0.8343, 0.0137], ["C", 0.5002, 0.3337, 0.0133], ["C", 0.6696, 0.668, 0.0126], ["C", 0.8358, 0.0017, 0.0137], ["C", 0.6702, 0.1689, 0.0136], ["C", 0.8354, 0.5002, 0.0127], ["C", 0.0022, 0.8361, 0.0118], ["C", 0.0048, 0.3356, 0.0132], ["Si", 0.1671, 0.6674, 0.0523], ["Si", 0.3335, 0.0001, 0.0525], ["Si", 0.168, 0.1675, 0.0525], ["Si", 0.3336, 0.5003, 0.0526], ["Si", 0.4998, 0.8332, 0.0531], ["Si", 0.4994, 0.333, 0.0529], ["Si", 0.6671, 0.6667, 0.0528], ["Si", 0.8338, 0.0002, 0.0532], ["Si", 0.6672, 0.1671, 0.0532], ["Si", 0.8338, 0.5001, 0.0527], ["Si", 0.0005, 0.8338, 0.0524], ["Si", 0.0012, 0.334, 0.0529], ["C", 0.1667, 0.5, 0.066], ["C", 0.3333, 0.8333, 0.066], ["C", 0.1667, 1.0, 0.066], ["C", 0.3333, 0.3333, 0.066], ["C", 0.5, 0.6667, 0.066], ["C", 0.5, 0.1667, 0.066], ["C", 0.6667, 0.5, 0.066], ["C", 0.8333, 0.8333, 0.066], ["C", 0.6667, 1.0, 0.066], ["C", 0.8333, 0.3333, 0.066], ["C", 0.0, 0.6667, 0.066], ["C", 0.0, 0.1667, 0.066], ["Si", 0.1667, 0.5, 0.1058], ["Si", 0.3333, 0.8333, 0.1058], ["Si", 0.1667, 1.0, 0.1058], ["Si", 0.3333, 0.3333, 0.1058], ["Si", 0.5, 0.6667, 0.1058], ["Si", 0.5, 0.1667, 0.1058], ["Si", 0.6667, 0.5, 0.1058], ["Si", 0.8333, 0.8333, 0.1058], ["Si", 0.6667, 1.0, 0.1058], ["Si", 0.8333, 0.3333, 0.1058], ["Si", 0.0, 0.6667, 0.1058], ["Si", 0.0, 0.1667, 0.1058], ["C", 0.1667, 0.6667, 0.1191], ["C", 0.3333, 0.0, 0.1191], ["C", 0.1667, 0.1667, 0.1191], ["C", 0.3333, 0.5, 0.1191], ["C", 0.5, 0.8333, 0.1191], ["C", 0.5, 0.3333, 0.1191], ["C", 0.6667, 0.6667, 0.1191], ["C", 0.8333, 0.0, 0.1191], ["C", 0.6667, 0.1667, 0.1191], ["C", 0.8333, 0.5, 0.1191], ["C", 0.0, 0.8333, 0.1191], ["C", 0.0, 0.3333, 0.1191], ["Si", 0.1667, 0.6667, 0.1588], ["Si", 0.3333, 0.0, 0.1588], ["Si", 0.1667, 0.1667, 0.1588], ["Si", 0.3333, 0.5, 0.1588], ["Si", 0.5, 0.8333, 0.1588], ["Si", 0.5, 0.3333, 0.1588], ["Si", 0.6667, 0.6667, 0.1588], ["Si", 0.8333, 0.0, 0.1588], ["Si", 0.6667, 0.1667, 0.1588], ["Si", 0.8333, 0.5, 0.1588], ["Si", 0.0, 0.8333, 0.1588], ["Si", 0.0, 0.3333, 0.1588], ["C", 1.0, 0.5, 0.1719], ["C", 0.1667, 0.8333, 0.1719], ["C", 0.0, 0.0, 0.1719], ["C", 0.1667, 0.3333, 0.1719], ["C", 0.3333, 0.6667, 0.1719], ["C", 0.3333, 0.1667, 0.1719], ["C", 0.5, 0.5, 0.1719], ["C", 0.6667, 0.8333, 0.1719], ["C", 0.5, 1.0, 0.1719], ["C", 0.6667, 0.3333, 0.1719], ["C", 0.8333, 0.6667, 0.1719], ["C", 0.8333, 0.1667, 0.1719], ["Si", 1.0, 0.5, 0.2117], ["Si", 0.1667, 0.8333, 0.2117], ["Si", 0.0, 0.0, 0.2117], ["Si", 0.1667, 0.3333, 0.2117], ["Si", 0.3333, 0.6667, 0.2117], ["Si", 0.3333, 0.1667, 0.2117], ["Si", 0.5, 0.5, 0.2117], ["Si", 0.6667, 0.8333, 0.2117], ["Si", 0.5, 1.0, 0.2117], ["Si", 0.6667, 0.3333, 0.2117], ["Si", 0.8333, 0.6667, 0.2117], ["Si", 0.8333, 0.1667, 0.2117], ["C", 0.1667, 0.6667, 0.225], ["C", 0.3333, 0.0, 0.225], ["C", 0.1667, 0.1667, 0.225], ["C", 0.3333, 0.5, 0.225], ["C", 0.5, 0.8333, 0.225], ["C", 0.5, 0.3333, 0.225], ["C", 0.6667, 0.6667, 0.225], ["C", 0.8333, 0.0, 0.225], ["C", 0.6667, 0.1667, 0.225], ["C", 0.8333, 0.5, 0.225], ["C", 0.0, 0.8333, 0.225], ["C", 0.0, 0.3333, 0.225], ["H", 0.1667, 0.6667, 0.2474], ["H", 0.3333, 0.0, 0.2474], ["H", 0.1667, 0.1667, 0.2474], ["H", 0.3333, 0.5, 0.2474], ["H", 0.5, 0.8333, 0.2474], ["H", 0.5, 0.3333, 0.2474], ["H", 0.6667, 0.6667, 0.2474], ["H", 0.8333, 0.0, 0.2474], ["H", 0.6667, 0.1667, 0.2474], ["H", 0.8333, 0.5, 0.2474], ["H", 0.0, 0.8333, 0.2474], ["H", 0.0, 0.3333, 0.2474], ["O", 0.316, 0.0739, 0.7301], ["Sc", 0.6935, 0.0086, 0.9402], ["O", 0.1045, 0.1447, 0.9044], ["O", 0.4773, 0.0808, 0.7831], ["O", 0.4942, 0.6845, 0.7795], ["Sc", 0.5976, 0.511, 0.7614], ["O", 0.9158, 0.298, 0.7017], ["O", 0.1777, 0.8553, 0.9637], ["O", 0.6549, 0.8428, 0.6111], ["Sc", 0.6395, 0.7506, 0.6909], ["O", 0.5489, 0.6621, 0.846], ["O", 0.3414, 0.6746, 0.6102], ["Sc", 0.0009, 0.7941, 0.6393], ["O", 0.2906, 0.334, 0.6614], ["La", 0.6925, 0.892, 0.7576], ["O", 0.5217, 0.9568, 0.915], ["O", 0.648, 0.3776, 0.7416], ["La", 0.6088, 0.4923, 0.8711], ["La", 0.9803, 0.8566, 0.9323], ["O", 0.7761, 0.7133, 0.757], ["O", 0.2313, 0.4626, 0.8284], ["O", 0.8902, 0.5881, 0.6617], ["Sc", 0.1301, 0.3295, 0.6882], ["O", 0.2576, 0.7926, 0.7241], ["La", 0.48, 0.1384, 0.6446], ["O", 0.1887, 0.9212, 0.9085], ["O", 0.1979, 0.4975, 0.7161], ["Sc", 0.8293, 0.4788, 0.9466], ["O", 0.471, 0.6762, 0.6622], ["Sc", 0.9743, 0.9903, 0.6914], ["O", 0.4512, 0.4685, 0.9088], ["O", 0.2304, 0.026, 0.8449], ["Sc", 0.3115, 0.6835, 0.6921], ["O", 0.9324, 0.5527, 0.73], ["Sc", 0.7049, 0.8705, 0.8368], ["O", 0.5064, 0.4993, 0.9652], ["O", 0.1684, 0.337, 0.9644], ["Sc", 0.3186, 0.9334, 0.7572], ["O", 0.6592, 0.0013, 0.6598], ["O", 0.0062, 0.023, 0.9653], ["O", 0.1521, 0.8346, 0.6112], ["Sc", 0.821, 0.0, 0.6351], ["O", 0.6612, 0.3383, 0.6136], ["La", 0.6517, 0.1731, 0.8864], ["O", 0.8728, 0.8785, 0.8553], ["Sc", 0.6497, 0.208, 0.7586], ["O", 0.1672, 0.5094, 0.6627], ["Sc", 0.3369, 0.5677, 0.7489], ["Sc", 0.8929, 0.0514, 0.882], ["La", 0.4925, 0.67, 0.9346], ["O", 0.1229, 0.8543, 0.7752], ["O", 0.0276, 0.8593, 0.7118], ["O", 0.8395, 0.658, 0.9643], ["Sc", 0.43, 0.5549, 0.8135], ["O", 0.9909, 0.1482, 0.6615], ["O", 0.5335, 0.4479, 0.8011], ["La", 0.9113, 0.3834, 0.6457], ["O", 0.6642, 0.8387, 0.9664], ["O", 0.7114, 0.0217, 0.8606], ["Sc", 0.4959, 0.3414, 0.9373], ["O", 0.995, 0.9991, 0.6114], ["O", 0.5178, 0.0067, 0.9664], ["O", 0.861, 0.19, 0.9112], ["O", 0.8367, 0.1707, 0.6113], ["O", 0.998, 0.4927, 0.9649], ["Sc", 0.2431, 0.2027, 0.7465], ["Sc", 0.1662, 0.1643, 0.6363], ["O", 0.3532, 0.8751, 0.6686], ["Sc", 0.4828, 0.8391, 0.6368], ["O", 0.3412, 0.6698, 0.9652], ["O", 0.6681, 0.2816, 0.6772], ["O", 0.8202, 0.962, 0.8009], ["O", 0.8423, 0.1642, 0.9665], ["O", 0.4932, 0.9974, 0.6102], ["La", 0.6632, 0.551, 0.6431], ["O", 0.105, 0.1729, 0.7167], ["La", 0.2115, 0.3806, 0.8729], ["O", 0.799, 0.9132, 0.9167], ["La", 0.031, 0.2773, 0.803], ["O", 0.783, 0.9495, 0.71], ["O", 0.4388, 0.1723, 0.909], ["Sc", 0.7265, 0.1108, 0.6971], ["O", 0.0259, 0.1983, 0.8507], ["Sc", 0.7591, 0.4653, 0.7026], ["O", 0.6559, 0.3332, 0.966], ["O", 0.0058, 0.5123, 0.6089], ["La", 0.4277, 0.2074, 0.8197], ["Sc", 0.9703, 0.7405, 0.7457], ["O", 0.3298, 0.1687, 0.6115], ["O", 0.4827, 0.5034, 0.6106], ["Sc", 0.0005, 0.4153, 0.7391], ["Sc", 0.2529, 0.0952, 0.8851], ["O", 0.8266, 0.8351, 0.6606], ["O", 0.4856, 0.7207, 0.7196], ["O", 0.3547, 0.1688, 0.9634], ["O", 0.1666, 0.3301, 0.6104], ["Sc", 0.3619, 0.9887, 0.9372], ["O", 0.3899, 0.4138, 0.7476], ["O", 0.1678, 0.1634, 0.7873], ["O", 0.6088, 0.0518, 0.7322], ["O", 0.3679, 0.3156, 0.8593], ["Sc", 0.3103, 0.5005, 0.6358], ["Sc", 0.2318, 0.9283, 0.6975], ["O", 0.6196, 0.3007, 0.8508], ["O", 0.15, 0.4673, 0.7704], ["O", 0.7096, 0.4371, 0.9116], ["O", 0.8534, 0.2623, 0.7673], ["Sc", 0.0169, 0.1923, 0.9412], ["La", 0.0359, 0.9449, 0.8153], ["O", 0.6572, 0.5738, 0.6941], ["O", 0.8389, 0.6831, 0.61], ["O", 0.1502, 0.9938, 0.6631]]}, "structure_after_r2scan": {"lattice_angstrom": [[9.228, 5.328, 0.0], [-9.228, 5.328, 0.0], [0.0, 0.0, 47.574]], "sites_fractional": [["Si", 0.0002, 0.5018, 0.5755], ["Si", 0.1638, 0.8316, 0.5769], ["Si", 0.9976, 0.9967, 0.5758], ["Si", 0.1631, 0.3305, 0.5757], ["Si", 0.3308, 0.6658, 0.5756], ["Si", 0.3322, 0.1652, 0.5763], ["Si", 0.495, 0.4984, 0.576], ["Si", 0.6624, 0.8319, 0.5759], ["Si", 0.4975, 0.998, 0.5754], ["Si", 0.6649, 0.333, 0.5779], ["Si", 0.8333, 0.6675, 0.5755], ["Si", 0.8326, 0.1663, 0.5768], ["C", 0.1665, 0.6679, 0.5627], ["C", 0.3314, 0.9989, 0.5633], ["C", 0.1649, 0.1643, 0.5632], ["C", 0.3296, 0.4982, 0.5627], ["C", 0.4978, 0.8323, 0.5625], ["C", 0.4988, 0.3327, 0.5637], ["C", 0.6641, 0.6655, 0.5634], ["C", 0.8314, 0.9986, 0.5633], ["C", 0.6655, 0.1668, 0.5639], ["C", 0.8305, 0.4988, 0.5633], ["C", 0.999, 0.8327, 0.5625], ["C", 0.9981, 0.3323, 0.563], ["Si", 0.1669, 0.6672, 0.5232], ["Si", 0.3327, 0.9996, 0.5234], ["Si", 0.1663, 0.166, 0.5233], ["Si", 0.3324, 0.4995, 0.5231], ["Si", 0.4995, 0.8331, 0.523], ["Si", 0.5001, 0.3331, 0.5236], ["Si", 0.6661, 0.6664, 0.5233], ["Si", 0.833, 0.9997, 0.5233], ["Si", 0.6667, 0.1671, 0.5236], ["Si", 0.8323, 0.4993, 0.5234], ["Si", 1.0, 0.8332, 0.5231], ["Si", 0.9996, 0.333, 0.5233], ["C", 0.1667, 0.5, 0.51], ["C", 0.3333, 0.8333, 0.51], ["C", 0.1667, 1.0, 0.51], ["C", 0.3333, 0.3333, 0.51], ["C", 0.5, 0.6667, 0.51], ["C", 0.5, 0.1667, 0.51], ["C", 0.6667, 0.5, 0.51], ["C", 0.8333, 0.8333, 0.51], ["C", 0.6667, 1.0, 0.51], ["C", 0.8333, 0.3333, 0.51], ["C", 0.0, 0.6667, 0.51], ["C", 0.0, 0.1667, 0.51], ["Si", 0.1667, 0.5, 0.4702], ["Si", 0.3333, 0.8333, 0.4702], ["Si", 0.1667, 1.0, 0.4702], ["Si", 0.3333, 0.3333, 0.4702], ["Si", 0.5, 0.6667, 0.4702], ["Si", 0.5, 0.1667, 0.4702], ["Si", 0.6667, 0.5, 0.4702], ["Si", 0.8333, 0.8333, 0.4702], ["Si", 0.6667, 1.0, 0.4702], ["Si", 0.8333, 0.3333, 0.4702], ["Si", 0.0, 0.6667, 0.4702], ["Si", 0.0, 0.1667, 0.4702], ["C", 0.1667, 0.6667, 0.4569], ["C", 0.3333, 0.0, 0.4569], ["C", 0.1667, 0.1667, 0.4569], ["C", 0.3333, 0.5, 0.4569], ["C", 0.5, 0.8333, 0.4569], ["C", 0.5, 0.3333, 0.4569], ["C", 0.6667, 0.6667, 0.4569], ["C", 0.8333, 0.0, 0.4569], ["C", 0.6667, 0.1667, 0.4569], ["C", 0.8333, 0.5, 0.4569], ["C", 0.0, 0.8333, 0.4569], ["C", 0.0, 0.3333, 0.4569], ["Si", 0.1667, 0.6667, 0.4172], ["Si", 0.3333, 0.0, 0.4172], ["Si", 0.1667, 0.1667, 0.4172], ["Si", 0.3333, 0.5, 0.4172], ["Si", 0.5, 0.8333, 0.4172], ["Si", 0.5, 0.3333, 0.4172], ["Si", 0.6667, 0.6667, 0.4172], ["Si", 0.8333, 0.0, 0.4172], ["Si", 0.6667, 0.1667, 0.4172], ["Si", 0.8333, 0.5, 0.4172], ["Si", 0.0, 0.8333, 0.4172], ["Si", 0.0, 0.3333, 0.4172], ["C", 1.0, 0.5, 0.4041], ["C", 0.1667, 0.8333, 0.4041], ["C", 0.0, 0.0, 0.4041], ["C", 0.1667, 0.3333, 0.4041], ["C", 0.3333, 0.6667, 0.4041], ["C", 0.3333, 0.1667, 0.4041], ["C", 0.5, 0.5, 0.4041], ["C", 0.6667, 0.8333, 0.4041], ["C", 0.5, 1.0, 0.4041], ["C", 0.6667, 0.3333, 0.4041], ["C", 0.8333, 0.6667, 0.4041], ["C", 0.8333, 0.1667, 0.4041], ["Si", 1.0, 0.5, 0.3643], ["Si", 0.1667, 0.8333, 0.3643], ["Si", 0.0, 0.0, 0.3643], ["Si", 0.1667, 0.3333, 0.3643], ["Si", 0.3333, 0.6667, 0.3643], ["Si", 0.3333, 0.1667, 0.3643], ["Si", 0.5, 0.5, 0.3643], ["Si", 0.6667, 0.8333, 0.3643], ["Si", 0.5, 1.0, 0.3643], ["Si", 0.6667, 0.3333, 0.3643], ["Si", 0.8333, 0.6667, 0.3643], ["Si", 0.8333, 0.1667, 0.3643], ["C", 0.1667, 0.6667, 0.3511], ["C", 0.3333, 0.0, 0.3511], ["C", 0.1667, 0.1667, 0.3511], ["C", 0.3333, 0.5, 0.3511], ["C", 0.5, 0.8333, 0.3511], ["C", 0.5, 0.3333, 0.3511], ["C", 0.6667, 0.6667, 0.3511], ["C", 0.8333, 0.0, 0.3511], ["C", 0.6667, 0.1667, 0.3511], ["C", 0.8333, 0.5, 0.3511], ["C", 0.0, 0.8333, 0.3511], ["C", 0.0, 0.3333, 0.3511], ["H", 0.1667, 0.6667, 0.3286], ["H", 0.3333, 0.0, 0.3286], ["H", 0.1667, 0.1667, 0.3286], ["H", 0.3333, 0.5, 0.3286], ["H", 0.5, 0.8333, 0.3286], ["H", 0.5, 0.3333, 0.3286], ["H", 0.6667, 0.6667, 0.3286], ["H", 0.8333, 0.0, 0.3286], ["H", 0.6667, 0.1667, 0.3286], ["H", 0.8333, 0.5, 0.3286], ["H", 0.0, 0.8333, 0.3286], ["H", 0.0, 0.3333, 0.3286], ["Si", 0.0033, 0.4987, 0.9991], ["Si", 0.17, 0.8361, 0.9985], ["Si", 0.0018, 0.0047, 0.0004], ["Si", 0.1701, 0.3356, 0.9991], ["Si", 0.3345, 0.6681, 0.9992], ["Si", 0.3361, 0.1651, 0.9987], ["Si", 0.501, 0.4994, 1.0], ["Si", 0.6663, 0.8336, 0.001], ["Si", 0.5039, 0.0007, 0.0007], ["Si", 0.6634, 0.3306, 0.0012], ["Si", 0.8344, 0.6655, 0.9996], ["Si", 0.8362, 0.1676, 0.0011], ["C", 0.1672, 0.6678, 0.0121], ["C", 0.3356, 0.0003, 0.0128], ["C", 0.1707, 0.1684, 0.0125], ["C", 0.3353, 0.5014, 0.0126], ["C", 0.5003, 0.8331, 0.0138], ["C", 0.4988, 0.3325, 0.0133], ["C", 0.6685, 0.6665, 0.0127], ["C", 0.8342, 0.0001, 0.0138], ["C", 0.6693, 0.168, 0.0136], ["C", 0.8342, 0.4988, 0.0126], ["C", 0.0011, 0.8348, 0.0118], ["C", 0.0034, 0.3341, 0.0132], ["Si", 0.1668, 0.667, 0.0523], ["Si", 0.3335, 0.9999, 0.0526], ["Si", 0.1678, 0.1672, 0.0525], ["Si", 0.3334, 0.5, 0.0525], ["Si", 0.4995, 0.833, 0.053], ["Si", 0.4991, 0.3328, 0.0529], ["Si", 0.6669, 0.6664, 0.0527], ["Si", 0.8334, 0.9999, 0.0532], ["Si", 0.6671, 0.1669, 0.0531], ["Si", 0.8336, 0.4997, 0.0527], ["Si", 0.0002, 0.8335, 0.0524], ["Si", 0.0008, 0.3337, 0.0528], ["C", 0.1667, 0.5, 0.066], ["C", 0.3333, 0.8333, 0.066], ["C", 0.1667, 1.0, 0.066], ["C", 0.3333, 0.3333, 0.066], ["C", 0.5, 0.6667, 0.066], ["C", 0.5, 0.1667, 0.066], ["C", 0.6667, 0.5, 0.066], ["C", 0.8333, 0.8333, 0.066], ["C", 0.6667, 1.0, 0.066], ["C", 0.8333, 0.3333, 0.066], ["C", 0.0, 0.6667, 0.066], ["C", 0.0, 0.1667, 0.066], ["Si", 0.1667, 0.5, 0.1058], ["Si", 0.3333, 0.8333, 0.1058], ["Si", 0.1667, 1.0, 0.1058], ["Si", 0.3333, 0.3333, 0.1058], ["Si", 0.5, 0.6667, 0.1058], ["Si", 0.5, 0.1667, 0.1058], ["Si", 0.6667, 0.5, 0.1058], ["Si", 0.8333, 0.8333, 0.1058], ["Si", 0.6667, 1.0, 0.1058], ["Si", 0.8333, 0.3333, 0.1058], ["Si", 0.0, 0.6667, 0.1058], ["Si", 0.0, 0.1667, 0.1058], ["C", 0.1667, 0.6667, 0.1191], ["C", 0.3333, 0.0, 0.1191], ["C", 0.1667, 0.1667, 0.1191], ["C", 0.3333, 0.5, 0.1191], ["C", 0.5, 0.8333, 0.1191], ["C", 0.5, 0.3333, 0.1191], ["C", 0.6667, 0.6667, 0.1191], ["C", 0.8333, 0.0, 0.1191], ["C", 0.6667, 0.1667, 0.1191], ["C", 0.8333, 0.5, 0.1191], ["C", 0.0, 0.8333, 0.1191], ["C", 0.0, 0.3333, 0.1191], ["Si", 0.1667, 0.6667, 0.1588], ["Si", 0.3333, 0.0, 0.1588], ["Si", 0.1667, 0.1667, 0.1588], ["Si", 0.3333, 0.5, 0.1588], ["Si", 0.5, 0.8333, 0.1588], ["Si", 0.5, 0.3333, 0.1588], ["Si", 0.6667, 0.6667, 0.1588], ["Si", 0.8333, 0.0, 0.1588], ["Si", 0.6667, 0.1667, 0.1588], ["Si", 0.8333, 0.5, 0.1588], ["Si", 0.0, 0.8333, 0.1588], ["Si", 0.0, 0.3333, 0.1588], ["C", 1.0, 0.5, 0.1719], ["C", 0.1667, 0.8333, 0.1719], ["C", 0.0, 0.0, 0.1719], ["C", 0.1667, 0.3333, 0.1719], ["C", 0.3333, 0.6667, 0.1719], ["C", 0.3333, 0.1667, 0.1719], ["C", 0.5, 0.5, 0.1719], ["C", 0.6667, 0.8333, 0.1719], ["C", 0.5, 1.0, 0.1719], ["C", 0.6667, 0.3333, 0.1719], ["C", 0.8333, 0.6667, 0.1719], ["C", 0.8333, 0.1667, 0.1719], ["Si", 1.0, 0.5, 0.2117], ["Si", 0.1667, 0.8333, 0.2117], ["Si", 0.0, 0.0, 0.2117], ["Si", 0.1667, 0.3333, 0.2117], ["Si", 0.3333, 0.6667, 0.2117], ["Si", 0.3333, 0.1667, 0.2117], ["Si", 0.5, 0.5, 0.2117], ["Si", 0.6667, 0.8333, 0.2117], ["Si", 0.5, 1.0, 0.2117], ["Si", 0.6667, 0.3333, 0.2117], ["Si", 0.8333, 0.6667, 0.2117], ["Si", 0.8333, 0.1667, 0.2117], ["C", 0.1667, 0.6667, 0.225], ["C", 0.3333, 0.0, 0.225], ["C", 0.1667, 0.1667, 0.225], ["C", 0.3333, 0.5, 0.225], ["C", 0.5, 0.8333, 0.225], ["C", 0.5, 0.3333, 0.225], ["C", 0.6667, 0.6667, 0.225], ["C", 0.8333, 0.0, 0.225], ["C", 0.6667, 0.1667, 0.225], ["C", 0.8333, 0.5, 0.225], ["C", 0.0, 0.8333, 0.225], ["C", 0.0, 0.3333, 0.225], ["H", 0.1667, 0.6667, 0.2474], ["H", 0.3333, 0.0, 0.2474], ["H", 0.1667, 0.1667, 0.2474], ["H", 0.3333, 0.5, 0.2474], ["H", 0.5, 0.8333, 0.2474], ["H", 0.5, 0.3333, 0.2474], ["H", 0.6667, 0.6667, 0.2474], ["H", 0.8333, 0.0, 0.2474], ["H", 0.6667, 0.1667, 0.2474], ["H", 0.8333, 0.5, 0.2474], ["H", 0.0, 0.8333, 0.2474], ["H", 0.0, 0.3333, 0.2474], ["O", 0.3143, 0.0572, 0.7311], ["Sc", 0.6892, 0.0027, 0.9407], ["O", 0.0963, 0.1322, 0.9044], ["O", 0.4748, 0.0658, 0.7833], ["O", 0.4858, 0.677, 0.7792], ["Sc", 0.5961, 0.4905, 0.7594], ["O", 0.9163, 0.284, 0.7018], ["O", 0.176, 0.8523, 0.9641], ["O", 0.6553, 0.8374, 0.6107], ["Sc", 0.643, 0.7375, 0.69], ["O", 0.554, 0.6481, 0.8438], ["O", 0.3403, 0.6667, 0.6102], ["Sc", 0.0023, 0.7817, 0.6391], ["O", 0.2927, 0.3236, 0.661], ["La", 0.6902, 0.8737, 0.757], ["O", 0.5136, 0.9438, 0.9155], ["O", 0.6484, 0.3585, 0.7407], ["La", 0.5974, 0.4748, 0.8718], ["La", 0.9791, 0.854, 0.9331], ["O", 0.7728, 0.6941, 0.7563], ["O", 0.2308, 0.4505, 0.8282], ["O", 0.8923, 0.5755, 0.662], ["Sc", 0.1334, 0.3178, 0.688], ["O", 0.2598, 0.7796, 0.7242], ["La", 0.4761, 0.1265, 0.6445], ["O", 0.1849, 0.9114, 0.9084], ["O", 0.1979, 0.4868, 0.7157], ["Sc", 0.825, 0.4747, 0.947], ["O", 0.4725, 0.6661, 0.6618], ["Sc", 0.9779, 0.9782, 0.6909], ["O", 0.4413, 0.4571, 0.9089], ["O", 0.2249, 0.0097, 0.8449], ["Sc", 0.3151, 0.6724, 0.6917], ["O", 0.933, 0.5377, 0.7303], ["Sc", 0.704, 0.8588, 0.836], ["O", 0.5044, 0.4962, 0.9652], ["O", 0.1657, 0.3323, 0.9646], ["Sc", 0.3163, 0.915, 0.7578], ["O", 0.6613, 0.9872, 0.6599], ["O", 0.0027, 0.0216, 0.9655], ["O", 0.1534, 0.8307, 0.611], ["Sc", 0.8227, 0.9896, 0.6346], ["O", 0.6598, 0.3314, 0.6133], ["La", 0.6417, 0.1549, 0.886], ["O", 0.8727, 0.8708, 0.8547], ["Sc", 0.6482, 0.1907, 0.7587], ["O", 0.1692, 0.4976, 0.6627], ["Sc", 0.3375, 0.5521, 0.748], ["Sc", 0.8849, 0.0381, 0.8824], ["La", 0.4897, 0.6652, 0.9346], ["O", 0.119, 0.8325, 0.7755], ["O", 0.0283, 0.8451, 0.7117], ["O", 0.8375, 0.655, 0.9644], ["Sc", 0.4277, 0.5419, 0.8123], ["O", 0.992, 0.1383, 0.6614], ["O", 0.5247, 0.4291, 0.799], ["La", 0.9154, 0.3706, 0.6449], ["O", 0.6615, 0.8349, 0.9666], ["O", 0.7014, 0.0036, 0.8605], ["Sc", 0.49, 0.3343, 0.9382], ["O", 0.9954, 0.9939, 0.611], ["O", 0.5176, 0.0074, 0.9665], ["O", 0.8481, 0.174, 0.9111], ["O", 0.8369, 0.1633, 0.6113], ["O", 0.9946, 0.4888, 0.9648], ["Sc", 0.2425, 0.1877, 0.7465], ["Sc", 0.1665, 0.155, 0.6357], ["O", 0.3548, 0.8641, 0.6688], ["Sc", 0.4846, 0.8298, 0.6363], ["O", 0.3402, 0.6702, 0.965], ["O", 0.6702, 0.2701, 0.6761], ["O", 0.8217, 0.9494, 0.8001], ["O", 0.8401, 0.1608, 0.9665], ["O", 0.4933, 0.9906, 0.6103], ["La", 0.6641, 0.5329, 0.6423], ["O", 0.1065, 0.1603, 0.7165], ["La", 0.2047, 0.372, 0.873], ["O", 0.7891, 0.8987, 0.9166], ["La", 0.0272, 0.259, 0.8031], ["O", 0.7858, 0.9355, 0.7098], ["O", 0.4343, 0.1642, 0.9094], ["Sc", 0.729, 0.0953, 0.6969], ["O", 0.013, 0.1939, 0.8514], ["Sc", 0.7642, 0.4528, 0.7015], ["O", 0.6522, 0.3305, 0.9661], ["O", 0.0045, 0.5084, 0.6091], ["La", 0.4196, 0.1924, 0.8193], ["Sc", 0.969, 0.7244, 0.7453], ["O", 0.3308, 0.1629, 0.6113], ["O", 0.4855, 0.4988, 0.6105], ["Sc", 0.0007, 0.3991, 0.739], ["Sc", 0.2483, 0.0861, 0.8852], ["O", 0.8309, 0.8251, 0.6603], ["O", 0.4888, 0.7058, 0.719], ["O", 0.3505, 0.1643, 0.9638], ["O", 0.1656, 0.3236, 0.6105], ["Sc", 0.3574, 0.9797, 0.9378], ["O", 0.3903, 0.3987, 0.7457], ["O", 0.1691, 0.1449, 0.7875], ["O", 0.6125, 0.0371, 0.7322], ["O", 0.3563, 0.2966, 0.8597], ["Sc", 0.3128, 0.492, 0.6354], ["Sc", 0.2329, 0.915, 0.698], ["O", 0.6115, 0.2859, 0.8503], ["O", 0.1519, 0.4426, 0.7697], ["O", 0.7076, 0.4347, 0.9118], ["O", 0.8526, 0.2511, 0.768], ["Sc", 0.0139, 0.1887, 0.9418], ["La", 0.0321, 0.9236, 0.815], ["O", 0.6587, 0.5589, 0.6937], ["O", 0.8384, 0.6771, 0.6101], ["O", 0.1531, 0.985, 0.6632]]}, "definitions": "The barrier for holes is the channel's valence edge less the insulator's, and that for electrons is the insulator's conduction edge less the channel's. By our own rule, the glass's valence edge passes over one filled level for every 20 anions, which in oxides usually puts it 0.2 to 0.7 eV under the highest, and with nitrogen can put it further. Its conduction edge passes over up to as many empty levels that are spread over fewer than ten atoms.", "run_times": ["r²SCAN and HSE06 on the channel's crystal (8 atoms): 8 s on 16 vCPUs (Intel Xeon).", "melt, quench and vibrations of the glass with PET-MAD, 6 runs (100 atoms): 1,862 to 2,457 s each on 4 vCPUs (AMD EPYC).", "r²SCAN relaxation of the glass in the DFT code, 6 runs (100 atoms): 125 to 607 s each on 16 vCPUs (AMD EPYC, Intel Xeon).", "levels of the glass in the DFT code, once with HSE06 and twice with dielectric-dependent PBE0, 6 runs (100 atoms): 281 to 528 s each on 16 vCPUs (AMD EPYC).", "melt and quench of the insulator on the channel with PET-MAD, 10 runs (280 atoms): 699 to 2,310 s each on 16 vCPUs (AMD EPYC, Intel Xeon).", "r²SCAN relaxation of the stack in the DFT code, 10 runs (376 atoms): 178 to 380 s each on 16 vCPUs (AMD EPYC, Intel Xeon)."]}